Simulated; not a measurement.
{"formula": "Pb3V2O8", "space_group": "P2_1/c", "property": "orbital make-up of the electronic states", "method": {"name": "r²SCAN, with Löwdin's projections of the states", "program": "our DFT code", "known_error": "In our tests on 61 crystals, our DFT code and VASP agreed within 0.05 eV on a centre and 1 point on a share nine times in ten, but another choice of orbitals often changes a share by 10 to 60% of itself, and typically moves a centre by 0.1 eV, or by 0.3 for an early metal's d and 0.7 for a metal's p."}, "notes": ["Our DFT code projects the states on free atoms' orbitals, made orthogonal by Löwdin's method, and our own script averages over energy, so counts and shares are approximate.", "A shell's centre is the mean energy of the middle 80% of its filled states, over all its element's atoms, and its marks are the means around their 10% and 90% points. Its count includes its share of the bonds, so a formally empty shell has one too.", "What a shell has below the lowest energy that is counted, as in the 2s bands of N, O and F, is left out, so its count can be short.", "Energies are from the valence-band top, and states are counted down to −12 eV, or −17 for Pb 6s. A shell may have gaps between its marks, so its centre is a mean and needn't be a level. Weight in a distant band can pull a mark far out, and the centre too.", "The shares of the highest filled and the lowest empty state are means over any states that are degenerate with them. Those within 0.3 eV can differ, since a flatter band nearby can outweigh that state.", "The rest of the states lies in shells that aren't named, such as most elements' outer s, or in no orbital, as between the atoms. Most metals' empty p shells aren't projected on, so their neighbours' counts and shares take in part of that weight.", "These states are calculated without spin–orbit coupling, which would split Pb 6p.", "The remaining notes are on the crystal's structure and ground state.", "In our tests on thirteen oxides of pentavalent V, the gap in r²SCAN was from 13% narrower than the measured one to 30% wider, and more often wider.", "With spin–orbit coupling a gap in r²SCAN is usually too narrow, so it needn't be nearer the real one than the gap without."], "structure": {"cell": {"a": 7.459, "b": 6.332, "c": 9.411, "beta": 114.83}, "sites": [["Pb", "2a", 0, 0, 0], ["Pb", "4e", 0.3849, 0.0989, 0.7889], ["V", "4e", 0.2038, 0.5195, 0.9027], ["O", "4e", 0.036, 0.044, 0.7245], ["O", "4e", 0.2464, 0.1993, 0.524], ["O", "4e", 0.2772, 0.7381, 0.0176], ["O", "4e", 0.3309, 0.0259, 0.2878]], "relaxed_in": "r²SCAN", "starting_structure": "a calculated one from the Materials Project"}, "values": {"filled_shells": {"Pb 6s": {"electrons_per_atom": 1.8, "centre_eV": -5.22, "lower_mark_eV": -7.0, "upper_mark_eV": -0.5}, "Pb 6p": {"electrons_per_atom": 0.8, "centre_eV": -3.09, "lower_mark_eV": -4.4, "upper_mark_eV": -1.0}, "V 3d": {"electrons_per_atom": 3.0, "centre_eV": -3.14, "lower_mark_eV": -4.4, "upper_mark_eV": -1.7}, "O 2p": {"electrons_per_atom": 4.8, "centre_eV": -2.24, "lower_mark_eV": -4.3, "upper_mark_eV": -0.7}}, "shares_within_0.3_eV_of_the_valence_band_top_percent": {"O 2p": 73, "Pb 6s": 18, "V 3d": 3, "Pb 6p": 3, "the rest": 2}, "shares_within_0.3_eV_of_the_conduction_band_bottom_percent": {"V 3d": 63, "Pb 6p": 20, "O 2p": 14, "the rest": 3}, "shares_of_the_highest_filled_state_percent": {"O 2p": 70, "Pb 6s": 24, "Pb 6p": 2, "V 3d": 1, "the rest": 3}, "shares_of_the_lowest_empty_state_percent": {"V 3d": 67, "Pb 6p": 21, "O 2p": 10, "the rest": 2}}, "ground_state": {"method": "r²SCAN", "program": "our DFT code", "energy_above_hull_meV_per_atom": 0, "magnetic_order": "none"}, "run_times": {"this_property": ["Our DFT code, r²SCAN single point with density of states (26 atoms, 48 k-points, 504-point k-mesh for the density of states): 55 s on 16 vCPUs (AMD EPYC)."]}}